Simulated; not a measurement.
{"formula": "CaZn2As2", "space_group": "P-3m1", "property": "point defect", "of": {"defect": "Zn on As's site"}, "method": {"name": "DD-RSH-CAM supercell at one k-point, with the atoms held where r²SCAN left them after a search in PBEsol, and corrected for its size", "program": "VASP 6.6.1, with our DFT code for the band gap and the permittivities, and pydefect 0.10.1 for the correction", "known_error": "This sort of defect wasn't checked systematically, but donors' levels deeper than 0.1 eV were 0.4 eV from measured ones on average, and anion vacancies' 0.2 eV."}, "notes": ["Charges from +1 to −3 were calculated, in a supercell of 50 atoms whose images lie 10.0 Å apart. There, at one mean-value k-point, away from Γ, VASP relaxed 16 defect structures with PBEsol, and then, with r²SCAN, the best at each charge that the defect held. A relaxation stops, often at its first step in the second functional, once it is predicted to gain under 4 meV more in the first or 8 meV in the second, and that gain is counted. One that runs out of steps may have up to 50 meV left. The size correction (after Kumagai and Oba) uses a static permittivity of 18 to 21 by axis.", "Only the nearest neighbours are listed, so longer bonds may be left out."], "caution": "Some of these results are doubtful; see the notes after them.", "structure": {"cell": {"a": 4.146, "c": 6.99}, "sites": [["Ca", "1a", 0, 0, 0], ["Zn", "2d", "1/3", "2/3", 0.3691], ["As", "2d", "1/3", "2/3", 0.7404]], "relaxed_in": "r²SCAN", "starting_structure": "a measured one from the Crystallography Open Database"}, "values": {"host_band_gap_eV": 1.36, "stable_charges": [1, 0, -1, -2], "transition_levels": [{"charges": "+1/0", "above_valence_band_eV": 0.51, "below_conduction_band_eV": 0.85}, {"charges": "0/-1", "above_valence_band_eV": 0.77, "below_conduction_band_eV": 0.58}, {"charges": "-1/-2", "above_valence_band_eV": 1.09, "below_conduction_band_eV": 0.27}]}, "ground_state": {"method": "r²SCAN", "program": "our DFT code", "energy_above_hull_meV_per_atom": 0, "magnetic_order": "none"}, "notes_on_the_results": {"notes": ["VASP then ran DD-RSH-CAM on five of the defect's structures and on the perfect cell, with the atoms held. Those are the states that were stable in r²SCAN or might become so, and the hybrid hasn't tested any other charge. The valence-band top is the perfect cell's highest level, moved by r²SCAN's step from its k-point to the true top, and the gap of 1.4 eV is DD-RSH-CAM's by our DFT code. DD-RSH-CAM's share of exact exchange falls from 100% at short range to 9% at long range, which is the inverse of the crystal's electronic permittivity, and is half way between at 0.4 Å.", "As the Fermi level rises through the gap, the defect's charge goes from +1 to 0, then −1, then −2. (+1/0) lies 0.51 eV above the valence-band top and 0.85 eV below the conduction-band bottom. (0/−1) lies 0.77 eV above the valence-band top and 0.58 eV below the conduction-band bottom. (−1/−2) lies 1.09 eV above the valence-band top and 0.27 eV below the conduction-band bottom.", "Counting from the valence-band top, the study from r²SCAN's energies, in HSE06's gap of 1.3 eV, has (+1/0) at 0.32 eV; (0/−1) at 0.56 eV; (−1/−2) at 0.92 eV; (−2/−3) at 1.22 eV. That puts (+1/0) 0.97 eV, (0/−1) 0.72 eV, (−1/−2) 0.36 eV and (−2/−3) 0.07 eV below HSE06's conduction-band bottom.", "At a charge of −2, with one unpaired electron and 40% of the atoms' spin on two Zn, it has 4 Zn at 2.36 to 2.52 Å and 3 Ca at 2.90 to 2.95 Å, where As had 4 Zn at 2.51 to 2.60 Å and 3 Ca at 3.00 Å. At a charge of −1, it has 4 Zn at 2.38 to 2.55 Å and 3 Ca at 2.97 to 3.12 Å, where As had 4 Zn at 2.51 to 2.60 Å and 3 Ca at 3.00 Å. At a charge of 0, with one unpaired electron and 38% of the atoms' spin on two Zn, it has 4 Zn at 2.41 to 2.55 Å and 3 Ca at 3.04 to 3.20 Å, where As had 4 Zn at 2.51 to 2.60 Å and 3 Ca at 3.00 Å. At a charge of +1, it has 4 Zn at 2.42 to 2.62 Å and 3 Ca at 3.10 to 3.35 Å, where As had 4 Zn at 2.51 to 2.60 Å and 3 Ca at 3.00 Å.", "That near the conduction-band bottom, and at so high a charge, (−1/−2) may not lie in the gap at all, given the error of the correction for the cell's size.", "In r²SCAN another spin lay about as low at a charge of −1. The hybrid wasn't run with that spin, so such a charge may be more stable than it seems here.", "The remaining notes are on the crystal's structure and ground state.", "At its size, the gap in r²SCAN is typically 20 to 40% too narrow, by our tests, and can be under half the real one."]}, "run_times": {"this_property": ["Our DFT code, r²SCAN DFPT permittivity and Born charges with their ground state (5 atoms, 243 k-points, 1,125-point k-mesh for the density and further k-points of its own for the field's response): 92 s on 4 vCPUs (AMD EPYC).", "Our DFT code, RPA@r²SCAN dielectric matrix at one q-point with its ground state (5 atoms, 9 k-points, 934 empty bands, 150 eV screening cutoff): 7 s on 16 vCPUs (AMD EPYC).", "Our DFT code, DD-RSH-CAM single point (5 atoms, 196 k-points): 24 s on 16 vCPUs (AMD EPYC).", "Our DFT code, DD-RSH-CAM's screened stand-in single point with band energies (5 atoms, 196 k-points, bands at 1 k-point): 35 s on 16 vCPUs (AMD EPYC).", "Our DFT code, r²SCAN single point (5 atoms, 144 k-points): 6 s on 4 vCPUs (AMD EPYC).", "Our DFT code, HSE06 single point with band energies (5 atoms, 196 k-points, bands at 1 k-point): 22 s on 16 vCPUs (AMD EPYC).", "Our DFT code, r²SCAN single point with band energies (5 atoms, 240 k-points, bands at 4 k-points): 5 s on 4 vCPUs (AMD EPYC).", "Our DFT code, r²SCAN DFPT Γ-point phonons, permittivity and Born charges with their ground state (5 atoms, 243 k-points, 1,125-point k-mesh for the density and further k-points of its own for the field's response): 39 s on 16 vCPUs (AMD EPYC).", "pydefect, finite-size charge corrections, 22 runs: 2 to 3 s each on 4 vCPUs (AMD EPYC), summing to 52 s.", "Its runs, timed or not, include those on the perfect crystal, and the semilocal search for the defect's structures."]}}